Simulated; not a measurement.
{"formula": "CaTa4O11", "space_group": "P6_322", "property": "relaxed structure and ground state", "method": {"name": "BEEF-vdW", "program": "VASP 6.6.1", "in_general": "The crystal is relaxed with density functional theory in VASP, a plane-wave PAW code, using BEEF-vdW, a nonlocal van der Waals functional that was trained on molecules, solids and surfaces, with spin. DFT starts from a learned potential's guess (PET-MAD or PET-OMat) where that lies near the starting structure, and from the starting structure too where the guess goes far. A few collinear magnetic orders are tried wherever a moment survives, and the relaxation keeps the starting symmetry unless such an order lowers it. All this is at 0 K, for perfectly ordered crystals, without zero-point energy, spin–orbit coupling or a Hubbard U. VASP gives the energies, forces and stresses, and our own optimiser moves the atoms and the cell, with the stress corrected for the finite cutoff."}, "values": {"volume_Å3_per_atom": 13.25, "density_g_per_cm3": 7.36, "formation_energy_eV_per_atom": -2.951, "band_gap_eV": 3.63, "least_direct_gap_eV": 3.7, "magnetic_order": "none"}, "structure": {"cell": {"a": 6.292, "c": 12.364}, "sites": [["Ca", "2c", "1/3", "2/3", 0.25], ["Ta", "2d", "1/3", "2/3", 0.75], ["Ta", "6g", 0.6444, 0, 0], ["O", "4f", "1/3", "2/3", 0.0335], ["O", "6g", 0.2433, 0, 0], ["O", "12i", 0.0554, 0.4319, 0.6559]], "relaxed_in": "BEEF-vdW", "starting_structure": "a measured one from the Crystallography Open Database", "before_relaxation": {"space_group": "P6_322", "cell": {"a": 6.217, "c": 12.271}, "sites": [["Ca", "2c", "1/3", "2/3", 0.25], ["Ta", "2d", "1/3", "2/3", 0.75], ["Ta", "6g", 0.6411, 0, 0], ["O", "4f", "1/3", "2/3", 0.038], ["O", "6g", 0.25, 0, 0], ["O", "12i", 0.059, 0.43, 0.656]]}}, "measured": ["Measured at an unlisted temperature: a = 6.217 Å and c = 12.271 Å (Isobe et al., Acta Crystallographica B 31, 908, 1975; COD 2106525). The relaxed volume is 3.2% larger. In the measured cell, the relaxed fractional coordinates put every atom within 0.06 Å of its measured place."], "notes_on_the_results": {"notes": ["Relaxed CaTa₄O₁₁: space group P6_322, 32 atoms in the primitive cell, 13.25 Å³ per atom, 7.36 g/cm³", "Neighbours: Ca has 8 O (6 at 2.49 and 2 at 2.68 Å). Ta1 has 6 O at 2.00 Å [TaO₆ octahedron, angles 82 to 101°]. Ta2 has 7 O (4 at 1.98, 2 at 2.07 and 1 at 2.52 Å) [distorted TaO₇ pentagonal bipyramid]. O1 has 3 Ta at 2.07 Å and 1 Ca at 2.68 Å. O2 has 3 Ta (2 at 1.98 and 1 at 2.52 Å, the nearest two 156° apart). O3 has 2 Ta at 1.98 and 2.00 Å (137° apart) and 1 Ca at 2.49 Å. The shortest Ta–Ta distance is 3.52 Å and Ca–Ta 3.63 Å.", "Formation energy: −2.951 eV per atom, from fcc Ca (space group Fm-3m), bcc Ta (space group Im-3m) and O₂ molecules.", "Magnetism: no moments survive from a start with parallel spins.", "Band gap (BEEF-vdW): 3.63 eV, indirect, from A to a point near k = (0.32, 0.32, 0.2). The least direct gap is 3.70 eV, at a point near k = (0, 0, 0.25). Here k is in the reciprocal axes of the conventional cell."]}, "run_times": {"this_calculation": ["The learned potential PET-MAD, first guess at the structure, which DFT may not use (32 atoms): 18 s on 4 vCPUs (AMD EPYC).", "VASP, BEEF-vdW single point, 2 runs (32 atoms): 2.3 min (18 k-points, spin-polarised, light settings) and 3.8 min (75 k-points) on 32 vCPUs.", "The learned potential PET-OMat, finite-difference Hessian to precondition DFT's relaxation (32 atoms): 10 s on 4 vCPUs (Intel Xeon).", "VASP, BEEF-vdW relaxation (32 atoms, 18 k-points, 3 steps): 5.0 min on 32 vCPUs (Intel Xeon).", "VASP, BEEF-vdW single point with band energies (32 atoms, 32 k-points, bands at 75 k-points): 9.9 min on 32 vCPUs (AMD EPYC).", "Together these used 11 vCPU-hours."]}}